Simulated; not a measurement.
{"formula": "Ba3Fe3TaSi2O14", "space_group": "P321", "property": "surface energy and band edges", "of": {"face": "(1 0 -1 0)", "termination": "O, with Ba at 0.69 Å beneath it as cut"}, "method": {"name": "r²SCAN+U (U = 2.5 eV on Fe) on a slab", "program": "dft"}, "notes": ["The cut isn't flat, but goes round some atoms.", "The cut breaks 13.3 Ba–O (2.75 to 3.03 Å) and 4.4 Fe–O (1.91 Å) bonds per nm², for the two new faces together.", "With a U, the d or f electrons at a face may have several states, and no other was sought.", "The slab is bare and stoichiometric. A learned potential (PET-OMat) chose its cut and starting positions, from which r²SCAN+U relaxed it, with its middle held.", "The values leave out spin–orbit coupling.", "The remaining notes are on the crystal's structure and ground state.", "In our tests on oxides, the gap in r²SCAN with a U missed measured ones by 0.5 eV on average, and was about as often too wide as too narrow.", "r²SCAN+U can choose the wrong magnetic order, or give one to a crystal that really has none."], "caution": "Some of these results are doubtful; see the notes after them.", "values": {"surface_energy_J_per_m2": null, "ionisation_energy_eV": null, "electron_affinity_eV": null}, "structure": {"cell": {"a": 8.58, "c": 5.248}, "sites": [["Ba", "3e", 0.4321, 0, 0], ["Fe", "3f", 0.7477, 0, 0.5], ["Ta", "1a", 0, 0, 0], ["Si", "2d", "1/3", "2/3", 0.5231], ["O", "2d", "1/3", "2/3", 0.2187], ["O", "6g", 0.101, 0.2158, 0.2233], ["O", "6g", 0.177, 0.7017, 0.6473]], "relaxed_in": "r²SCAN+U (U = 2.5 eV on Fe)", "starting_structure": "a calculated one from the Materials Project", "slab": {"atoms": 69, "thickness_A": 22.3, "surface_cell": {"a": 5.25, "b": 8.58, "gamma": 90.0}}}, "ground_state": {"method": "r²SCAN+U", "program": "dft", "energy_above_hull_meV_per_atom": 0, "magnetic_order": "ferrimagnetic", "kind_of_order_is_decided_in_this_method": false}, "notes_on_the_results": {"notes": ["More than 3.5 Å below the face, neighbouring atoms move 0.5 Å against each other as the slab relaxes, so it may no longer be a piece of this crystal. So its figures are unreliable, and none is given as a value.", "The remaining notes are on the crystal's structure and ground state.", "The magnetic order is undecided, since most of the net moment is that of Fe spins, alone or in chains or layers, on which the other spins' couplings largely cancel, and no order was obtained that differs only in that these alternate.", "A non-collinear magnetic order, of which none was calculated, is likely to be lower."], "on_the_method": {"known_error": "None applies, since it gives no value."}}, "run_times": {"this_property": ["The learned potential PET-OMat, first guess at the structure, which DFT may not use (23 atoms): 9 s on 4 vCPUs (Intel Xeon).", "The learned potential PET-OMat, screening and relaxations of candidate slabs, 4 runs: from 80 s (at most 96 atoms, 1 face) to 6.1 min (at most 96 atoms, 9 faces) on 16 vCPUs (Intel Xeon), summing to 13 min.", "r²SCAN+U relaxation in a fixed cell, 5 runs (spin-polarised, cell with vacuum): from 71 s (46 atoms, 8 k-points, 7 steps) to 20 min (69 atoms, 8 k-points, 30 steps) on 16 vCPUs (AMD EPYC), summing to 42 min.", "r²SCAN+U single point, 16 runs (spin-polarised): from 16 s (23 atoms, 48 k-points) to 10 min (115 atoms, 8 k-points, cell with vacuum) on 16 vCPUs, summing to 57 min.", "r²SCAN+U single point, 2 runs (115 atoms, spin-polarised, cell with vacuum): 16 min (42 k-points) and 53 min (44 k-points) on 32 vCPUs (AMD EPYC).", "r²SCAN+U single point with band energies, 3 runs (spin-polarised): from 17 s (23 atoms, 36 k-points, bands at 1 k-point) to 14 min (115 atoms, 12 k-points, bands at 22 k-points, cell with vacuum) on 16 vCPUs (AMD EPYC), summing to 18 min.", "HSE06 single point with band energies (23 atoms, 36 k-points, bands at 2 k-points, spin-polarised): 1.9 min on 16 vCPUs (AMD EPYC).", "HSE06 single point, unfinished (69 atoms, 8 k-points, spin-polarised, cell with vacuum): 5.0 h on 32 vCPUs (AMD EPYC).", "Together these used 232 vCPU-hours.", "These runs were for 4 cuts of its faces together."]}}